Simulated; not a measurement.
{"formula": "Sc5Ge2Sb2", "space_group": "Cmce", "property": "electric field gradients and quadrupole couplings", "method": {"name": "r²SCAN", "program": "dft", "known_error": "In our tests on 74 crystals, none a known magnet or with a U, 83 quadrupole couplings lay typically 10% from the measured ones, but small ones can be far off, and in four salts with nearly degenerate d orbitals Fe's Mössbauer splittings were mostly 1.6 to 3 times too large."}, "notes": ["The gradients are for atoms at rest. Vzz is the tensor's principal value of largest size. A coupling is the size of eQVzz/h, for the isotope's tabulated quadrupole moment Q (Stone, IAEA, INDC(NDS)-0833, 2021). A site's number counts its element's sites in the structure's order.", "Spin–orbit coupling is left out, which can move the gradients at and beside Sb. In our tests it moved some heavy elements' by next to nothing, and Bi's in Bi₂Se₃ by over half.", "The gradients are those of the magnetic state, whose order, uneven filling of the orbitals or slight distortion can give a site a gradient or an asymmetry that the structure's symmetry forbids. Where it makes a site's atoms differ, the largest is given. An NQR line leaves out the hyperfine field of that order, which would split it."], "caution": "Some of these results are doubtful; see the notes after them.", "structure": {"cell": {"a": 14.238, "b": 7.451, "c": 7.466}, "sites": [["Sc", "4a", 0, 0, 0], ["Sc", "16g", 0.1249, 0.1612, 0.3384], ["Ge", "8f", 0, 0.1411, 0.6396], ["Sb", "8d", 0.2051, 0, 0]], "relaxed_in": "r²SCAN", "starting_structure": "a calculated one from the Alexandria database"}, "values": {"sites": {"Sc1": {"Vzz_1e21_V_per_m2": 2.08, "asymmetry": 0.03, "isotope": "45Sc", "quadrupole_coupling_size_MHz": 11.1, "highest_NQR_line_MHz": 2.37}, "Sc2": {"Vzz_1e21_V_per_m2": -1.54, "asymmetry": 0.41, "isotope": "45Sc", "quadrupole_coupling_size_MHz": 8.19, "highest_NQR_line_MHz": 1.72}, "Ge": {"Vzz_1e21_V_per_m2": 5.6, "asymmetry": 0.21, "isotope": "73Ge", "quadrupole_coupling_size_MHz": 26.5, "highest_NQR_line_MHz": 4.4}, "Sb": {"Vzz_1e21_V_per_m2": -4.1, "asymmetry": 0.55, "Vzz_axis": "along a (towards a neighbouring Sc)", "isotope": "121Sb", "quadrupole_coupling_size_MHz": 53.9, "highest_NQR_line_MHz": 15.3}}}, "ground_state": {"method": "r²SCAN", "program": "dft", "energy_above_hull_meV_per_atom": 0, "magnetic_order": "ferromagnetic", "kind_of_order_is_decided_in_this_method": false}, "notes_on_the_results": {"notes": ["By Löwdin's projections, Sb's p orbital along the axis of Vzz holds 1.37 electrons, and the two across it 1.36 each on average. These counts move charge from anions to cations, so they compare only between sites with like neighbours, and to about 0.03 electron. In our tests an imbalance of under 0.2 electron followed the gradient poorly.", "At Sc1, Sc2 and Ge, a coarser mesh of k-points may change the gradient by up to a quarter, or by 0.04 × 10²¹ V/m² where it is small.", "The remaining notes are on the crystal's structure and ground state.", "The magnetic order is undecided, since the lowest states are too close to rank with confidence. DFT often gives a metal weak moments that the real one lacks, so this one's may not be real."]}, "run_times": {"this_property": ["r²SCAN single point with electric field gradients, 2 runs (18 atoms, spin-polarised): 1.7 min (300 k-points) and 2.8 min (560 k-points) on 16 vCPUs (AMD EPYC).", "r²SCAN single point (18 atoms, 300 k-points, spin-polarised): 91 s on 16 vCPUs (AMD EPYC).", "Together these used 96 vCPU-minutes."]}}